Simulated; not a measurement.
{"formula": "LiNi2P3O10", "space_group": "P2_1/m", "property": "altermagnetism and spin splitting", "method": {"name": "r²SCAN+U (U = 2.4 eV on Ni)", "program": "dft", "known_error": "Its classing of a given order agreed with a second analysis for all 137 antiferromagnets in our tests, and r²SCAN overstated the largest splitting by 40% in the one metal that we set against photoemission (Yang et al., arXiv:2405.12575)."}, "notes": ["These values belong to the calculated collinear order, which may well not be the real one, and another order would have others.", "In the calculated order, spins are opposed in all of the Ni–Ni pairs at 3.02 Å and in none at 3.20 Å. The real crystal's pattern can be another.", "A mean splitting is over a k-mesh with points where symmetry allows no splitting, which in our tests made it typically 5% too low, and can hide most of a small one.", "The remaining notes are on the crystal's structure and ground state.", "In our tests on oxides of divalent Mn or Ni, the gap in r²SCAN with a U was mostly too narrow, by up to 1.8 eV.", "r²SCAN+U can choose the wrong magnetic order, or give one to a crystal that really has none."], "caution": "Some of these results are doubtful; see the notes after them.", "structure": {"cell": {"a": 4.588, "b": 8.366, "c": 8.923, "beta": 98.01}, "sites": [["Li", "2a", 0, 0, 0], ["Ni", "4f", 0.0357, 0.0694, 0.3366], ["P", "2e", 0.3322, 0.25, 0.8214], ["P", "2e", 0.4632, 0.25, 0.146], ["P", "2e", 0.6016, 0.25, 0.5347], ["O", "2e", 0.2931, 0.25, 0.4458], ["O", "2e", 0.5538, 0.25, 0.9758], ["O", "2e", 0.5681, 0.25, 0.7104], ["O", "2e", 0.7677, 0.25, 0.2398], ["O", "4f", 0.1593, 0.0977, 0.8123], ["O", "4f", 0.2292, 0.5969, 0.4869], ["O", "4f", 0.2886, 0.0982, 0.1602]], "relaxed_in": "r²SCAN+U (U = 2.4 eV on Ni)", "starting_structure": "a measured one from the Crystallography Open Database"}, "values": {"is_altermagnet": true, "largest_spin_moment_within_a_sphere_μB": 1.74, "wave_type": "d", "mean_splitting_in_the_top_1_eV_of_filled_states_eV": 0.015, "mean_splitting_in_the_bottom_1_eV_of_empty_states_eV": 0.002, "largest_splitting_in_those_filled_states_eV": 0.084, "is_clearly_below_other_sorts_of_order": false, "best_other_order_less_best_altermagnet_meV_per_magnetic_atom": null}, "ground_state": {"method": "r²SCAN+U", "program": "dft", "energy_above_hull_meV_per_atom": 0, "magnetic_order": "antiferromagnetic"}, "notes_on_the_results": {"notes": ["It is an altermagnet, of d-wave type. No translation or inversion takes one spin's atoms to the other's, but a twofold screw rotation does. So the two spins' bands are split, with a sign that changes across two surfaces through Γ. Of the orders that were searched, the best that isn't an altermagnet came out no higher than it. That compares the best order of each sort on the structure and k-points of the search's rougher runs, and so leaves out what each gains by relaxing. An order that alternates from cell to cell is no altermagnet. For each of the 7 distinct ways to double the cell, the one that is most like this order was also run, with no atom moved from this order's own relaxed structure. The lowest of those, which alternates across the (001) planes, lies within 0.5 meV per Ni of it, which is too close to rank.", "The splittings leave out spin–orbit coupling, and are between each band and the same band of the other spin at its k-point. The largest splitting found in the top 1 eV of the filled states is 0.084 eV, between −0.75 and −0.67 eV from the valence top, at a point near k = (0.3, 0.38, 0.3). Bands are paired in order of energy, which understates a splitting where they cross. Here k is in the reciprocal axes of the conventional cell."]}, "run_times": {"this_property": ["r²SCAN+U single point, 8 runs (spin-polarised): from 22 s (32 atoms, 64 k-points) to 66 s (64 atoms, 32 k-points) on 16 vCPUs (AMD EPYC), summing to 4.6 min."]}}